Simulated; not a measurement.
{"formula": "Ba2FeInO6", "space_group": "P4/mmm", "property": "band gap", "method": {"name": "HSE06, without phonons or spin–orbit coupling", "program": "dft", "known_error": "In our tests HSE06 left no gap in two magnets that are measured to have one of about 1 eV or more."}, "notes": ["The calculation keeps the crystal's symmetry, so it could miss a gap that needs orbitals or charges to order, or atoms to pair.", "The remaining notes are on the crystal's structure and ground state.", "r²SCAN+U can choose the wrong magnetic order, or give one to a crystal that really has none."], "caution": "Some of these results are doubtful; see the notes after them.", "values": {"band_gap_eV": 0.0, "sizes_of_the_largest_moments_within_atomic_spheres_μB": {"Fe": 3.24, "O": 0.18}}, "structure": {"cell": {"a": 4.101, "c": 8.17}, "sites": [["Ba", "2g", 0, 0, 0.2425], ["Fe", "1c", 0.5, 0.5, 0], ["In", "1d", 0.5, 0.5, 0.5], ["O", "2e", 0, 0.5, 0.5], ["O", "2f", 0, 0.5, 0], ["O", "2h", 0.5, 0.5, 0.2224]], "relaxed_in": "r²SCAN+U (U = 2.5 eV on Fe)", "starting_structure": "a calculated one from the Alexandria database"}, "ground_state": {"method": "r²SCAN+U", "program": "dft", "energy_above_hull_meV_per_atom": 72, "band_gap_eV": 0.0, "magnetic_order": "ferromagnetic", "kind_of_order_is_decided_in_this_method": false}, "notes_on_the_results": {"notes": ["Neither spin has a gap at the Fermi level in HSE06.", "HSE06's run for the gap ends with other moments than the ground state's: the net moment per formula unit goes from 3.81 to 3.28 μB.", "The remaining notes are on the crystal's structure and ground state.", "The magnetic order is undecided, since the lowest states are too close to rank with confidence.", "The crystal comes out as a metal with its U, which suits insulators: a U favours moments, and an order of charges or orbitals that would open a gap can be missed."]}, "run_times": {"this_property": ["HSE06 single point with band energies, 2 runs (10 atoms, 128 k-points, bands at 3 k-points, spin-polarised): 34 s each on 16 vCPUs (AMD EPYC).", "PBEsol+U single point, 2 runs (10 atoms, 18 k-points, spin-polarised): 5 to 6 s each on 4 vCPUs.", "PBEsol+U search for the lowest filling of the orbitals (10 atoms, 18 k-points, spin-polarised, light settings): 30 s on 4 vCPUs (AMD EPYC).", "Together these used 21 vCPU-minutes."]}}